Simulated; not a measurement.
{"formula": "CaPtSi", "space_group": "Pnma", "property": "electric field gradients and quadrupole couplings", "method": {"name": "r²SCAN", "program": "dft", "known_error": "These runs use's own PAW data, which differ from the ground state's."}, "notes": ["The gradients are for atoms at rest. Vzz is the tensor's principal value of largest size. A coupling is the size of eQVzz/h, for the isotope's tabulated quadrupole moment Q (Stone, IAEA, INDC(NDS)-0833, 2021).", "Spin–orbit coupling is left out, which can move the gradients at and beside Pt. In our tests it moved some heavy elements' by next to nothing, and Bi's in Bi₂Se₃ by over half.", "We haven't compared a gradient at Pt with measurement, so the known error doesn't cover it.", "The remaining notes are on the crystal's structure and ground state.", "A real form can lie above another if it is made at high pressure or temperature. DFT can also misrank two forms, as r²SCAN puts rutile above anatase, and hcp Co above bcc."], "caution": "Some of these results are doubtful; see the notes after them.", "values": {"sites": {"Ca": {"Vzz_1e21_V_per_m2": 1.48, "asymmetry": 0.4, "isotope": "43Ca", "quadrupole_coupling_size_MHz": 1.46, "highest_NQR_line_MHz": 0.308}, "Pt": {"Vzz_1e21_V_per_m2": 18.8, "asymmetry": 0.37, "Vzz_axis": "at 86° to its shortest bond (to Si)"}, "Si": {"Vzz_1e21_V_per_m2": 2.3, "asymmetry": 0.21}}}, "structure": {"cell": {"a": 7.144, "b": 4.355, "c": 7.184}, "sites": [["Ca", "4c", 0.0061, 0.25, 0.1882], ["Pt", "4c", 0.3099, 0.25, 0.9027], ["Si", "4c", 0.1738, 0.25, 0.5821]], "relaxed_in": "r²SCAN", "starting_structure": "a calculated one from the Materials Project"}, "ground_state": {"method": "r²SCAN", "program": "dft", "energy_above_hull_meV_per_atom": 61, "magnetic_order": "none"}, "notes_on_the_results": {"notes": ["By Löwdin's projections in the DFT code, Pt's d orbitals hold 9.00 electrons, and dxy + dx²−y² − (dxz + dyz)/2 − dz² is −0.03, with z along the axis of Vzz. These counts move charge from anions to cations, so they compare only between sites with like neighbours, and to about 0.03 electron. A positive imbalance makes Vzz more positive, but uneven p orbitals, which aren't counted, often outweigh it.", "The gradient at Pt is what is left of large parts that cancel.", "At Ca and Si, a coarser mesh of k-points may change the gradient by up to a quarter, or by 0.04 × 10²¹ V/m² where it is small.", "The remaining notes are on the crystal's structure and ground state.", "The crystal lies 61 meV per atom above another structure of this formula, one from the Materials Project in space group P2_13."]}, "run_times": {"this_property": ["r²SCAN single point with electric field gradients (12 atoms, 882 k-points): 2.8 min on 4 vCPUs (Intel Xeon).", "r²SCAN single point with electric field gradients on a coarser k-mesh as a check (12 atoms, 400 k-points): 63 s on 4 vCPUs (Intel Xeon).", "r²SCAN single point (12 atoms, 400 k-points): 11 s on 16 vCPUs (AMD EPYC).", "Together these used 18 vCPU-minutes."]}}